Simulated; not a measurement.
{"formula": "SrCa2WN4", "space_group": "Pmn2_1", "property": "band gap", "method": {"name": "HSE06, without phonons or spin–orbit coupling, but for the values that name the coupling", "program": "dft", "known_error": "In our tests on 150 semiconductors to which it gave 1 to 4 eV, HSE06 missed the measured gap by 0.3 eV on average, and was up to about 1 eV too narrow in ionic ones."}, "notes": ["HSE06's band edges were sought on its k-mesh, at points where the ground state's bands lie at or near their edges, and where its own levels pointed to a narrower gap. So a place that symmetry doesn't fix is usually taken from those bands, and is only rough.", "The change that spin–orbit coupling makes to the gap is from HSE06 made self-consistent with it.", "Coordinates of k are in the reciprocal axes of the conventional cell."], "caution": "The crystal's structure or ground state is in some doubt; see the notes after the results.", "structure": {"cell": {"a": 7.8, "b": 6.479, "c": 5.544}, "sites": [["Sr", "2a", 0, 0.1552, 0], ["Ca", "4b", 0.245, 0.3265, 0.4922], ["W", "2a", 0, 0.8149, 0.4651], ["N", "2a", 0, 0.1023, 0.5287], ["N", "2a", 0, 0.7974, 0.1324], ["N", "4b", 0.2031, 0.6826, 0.5658]], "relaxed_in": "r²SCAN", "starting_structure": "a calculated one from the Alexandria database"}, "values": {"band_gap_eV": 3.74, "gap_type": "indirect, but nearly direct", "valence_top_at": "Γ", "conduction_bottom_at": "near k = (0, 0.14, 0)", "least_direct_gap_eV": 3.76, "least_direct_gap_at": "near k = (0, 0.14, 0)", "band_gap_with_spin_orbit_eV": 3.73, "least_direct_gap_with_spin_orbit_eV": 3.76}, "ground_state": {"method": "r²SCAN", "program": "dft", "energy_above_hull_meV_per_atom": 18, "band_gap_eV": 3.09, "band_gap_with_spin_orbit_eV": 3.09, "magnetic_order": "none"}, "notes_on_the_results": {"notes": ["At their nearest, the two edges' k-points lie 0.13 Å⁻¹ apart.", "The remaining notes are on the crystal's structure and ground state.", "The crystal lies 18 meV per atom above another structure of this formula, a measured one (COD 7222546) in space group Pbca."]}, "run_times": {"this_property": ["HSE06 single point with band energies, 2 runs (16 atoms): 13 s (3×3×3 k-mesh, bands at 1 k-point) and 18 s (24 k-points, bands at 6 k-points) on 16 vCPUs (AMD EPYC).", "HSE06+SOC single point with band energies (16 atoms, 3×3×3 k-mesh, bands at 1 k-point): 67 s on 32 vCPUs (AMD EPYC).", "Together these used 44 vCPU-minutes."]}}